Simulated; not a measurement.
{"formula": "C16H15NO3S2", "space_group": "P-1", "property": "refractive index and optical absorption", "method": {"name": "r²SCAN+rVV10 by independent particles, moved to HSE06's gap, without excitons, local fields, phonons or spin–orbit coupling", "program": "dft", "known_error": "In our tests on three crystals of molecules or rare-gas atoms the refractive index was 6 to 9% too high, partly because their relaxed cells are denser than the measured ones."}, "notes": ["Local fields, which are strong in a molecule or a molecular ion, would lower the index most along its bonds, and can halve the birefringence, though they hardly changed a carbonate's.", "The onsets rest on HSE06's gap, which is too narrow in such crystals, and leave out excitons, which lower a real edge and so take back much of that error, or reverse it. In our two tests, that gap lay 0.3 and 0.4 eV above the measured edge of absorption.", "Coordinates of k are in the reciprocal axes of the conventional cell.", "The remaining notes are on the crystal's structure and ground state.", "In a crystal of molecules, the gap in r²SCAN+rVV10 was typically 35 to 45% narrower than by G₀W₀ in our tests."], "structure": {"cell": {"a": 8.601, "b": 9.143, "c": 11.012, "alpha": 105.73, "beta": 92.1, "gamma": 111.53}, "sites": [["C", "2i", 0.0003, 0.1429, 0.1367], ["C", "2i", 0.077, 0.3285, 0.5622], ["C", "2i", 0.0824, 0.3418, 0.6922], ["C", "2i", 0.0838, 0.7071, 0.5193], ["C", "2i", 0.154, 0.9687, 0.852], ["C", "2i", 0.1641, 0.1563, 0.1818], ["C", "2i", 0.2247, 0.3454, 0.5083], ["C", "2i", 0.2303, 0.3688, 0.766], ["C", "2i", 0.2428, 0.8203, 0.9587], ["C", "2i", 0.292, 0.9473, 0.9064], ["C", "2i", 0.3254, 0.2574, 0.1756], ["C", "2i", 0.3409, 0.0897, 0.2846], ["C", "2i", 0.3729, 0.37, 0.5802], ["C", "2i", 0.3746, 0.3807, 0.7087], ["C", "2i", 0.3797, -0.0052, 0.3613], ["C", "2i", 0.439, 0.2148, 0.2423], ["H", "2i", 0.0302, 0.6673, 0.2639], ["H", "2i", 0.0587, 0.6507, 0.5959], ["H", "2i", 0.1484, 0.8405, 0.5656], ["H", "2i", 0.165, 0.0624, 0.8064], ["H", "2i", 0.1698, 0.665, 0.4632], ["H", "2i", 0.2237, 0.3407, 0.4088], ["H", "2i", 0.2329, 0.3802, 0.8669], ["H", "2i", 0.3196, 0.7756, 0.0062], ["H", "2i", 0.323, 0.8621, 0.3128], ["H", "2i", 0.3328, 0.0176, 0.4528], ["H", "2i", 0.4288, 0.361, 0.0362], ["H", "2i", 0.4227, 0.0219, 0.9059], ["H", "2i", 0.4247, 0.7314, 0.7442], ["H", "2i", 0.4867, 0.3813, 0.5378], ["H", "2i", 0.4837, 0.967, 0.6197], ["O", "2i", 0.1734, 0.0529, 0.2481], ["O", "2i", 0.313, 0.5892, 0.2827], ["O", "2i", 0.4665, 0.6643, 0.1068], ["N", "2i", 0.3635, 0.3777, 0.1113], ["S", "2i", 0.0274, 0.7259, 0.9417], ["S", "2i", 0.433, 0.5728, 0.1983]], "relaxed_in": "r²SCAN+rVV10", "starting_structure": "a measured one from the Crystallography Open Database"}, "values": {"refractive_index_at_long_wavelengths": 1.8, "electronic_permittivity": 3.23, "refractive_index_at_589_nm": 1.87, "refractive_index_at_589_nm_by_polarisation": {"at 45° from b": 1.61, "at 35° from c": 1.85, "at 22° from a": 2.12}, "birefringence_at_long_wavelengths": 0.395, "birefringence_at_589_nm": 0.507, "abbe_number": 12, "onset_of_direct_absorption_at_1_per_μm_eV": 3.36, "onset_above_band_gap_eV": 0.02, "onset_of_direct_absorption_at_10_per_μm_eV": 3.43, "direct_absorption_at_589_nm_per_μm": 0, "efficiency_of_an_ideal_solar_cell_0.5_μm_thick_by_direct_absorption_percent": 1.9}, "ground_state": {"method": "r²SCAN+rVV10", "program": "dft", "energy_above_hull_meV_per_atom": 228, "magnetic_order": "none"}, "notes_on_the_results": {"notes": ["Every transition is moved up by 0.69 eV, which makes the least direct gap 3.35 eV, as in HSE06. That is also its band gap.", "The transition across r²SCAN+rVV10's least direct gap, at the zone-boundary point k = (0.5, −0.5, 0), is forbidden or nearly so: its Kane energy 2|p|²/m is under 0.01 eV. The first transition at that point whose mean Kane energy is 1 eV or more lies 0.48 eV higher. But absorption is strong just above that gap, so the transition across the least direct gap doesn't describe the edge.", "Some polarisation reaches 1 per μm at 3.35 eV, and at 3.71 eV all of them do, a spread of 0.35 eV. The first polarisation lies at 15° from a and the last nearly perpendicular to the ac plane, 78° apart.", "Up to 10 eV, the mean ε₂, smoothed by 0.1 eV, has 5 peaks, of which the lowest in energy and the most prominent are 3.8 at 3.8 eV, 2.9 at 5.2 eV, 3.8 at 6.1 eV and 1.2 at 7.3 eV.", "The remaining notes are on the crystal's structure and ground state.", "Its volume ends 7% smaller than in the measured structure from which it began. The calculation leaves out thermal and zero-point expansion."]}, "run_times": {"this_property": ["HSE06 single point with band energies (74 atoms, 12 k-points, bands at 6 k-points): 23 s on 32 vCPUs (AMD EPYC).", "r²SCAN+rVV10 single point with independent-particle optics (74 atoms, 24 k-points, 12-point k-mesh for the optics, 297 bands, k·p interpolation between the k-points): 58 s on 16 vCPUs (Intel Xeon).", "r²SCAN+rVV10 single point with independent-particle optics (74 atoms, 24 k-points, 1 k-point for the optics, 105 empty bands): 86 s on 16 vCPUs (Intel Xeon).", "Together these used 51 vCPU-minutes."]}}